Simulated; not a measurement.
{"formula": "Cs2Pd(CO3)2", "space_group": "C2/m", "property": "effective masses", "method": {"name": "r²SCAN without spin–orbit coupling or phonons, as the bare bands' conductivity masses, averaged over each edge's carriers at 300 K", "program": "The DFT code and BoltzTraP2 26.3.1"}, "notes": ["A carrier's mass is the harmonic mean over directions.", "The distance to the next band is the least at one k-point, among the states within 0.1 eV of the edge.", "Values are capped at 50 mₑ. A heavier mass is only rough, and the interpolation's noise can make it far too light.", "Coordinates of k are in the reciprocal axes of the conventional cell.", "The remaining notes are on the crystal's structure and ground state.", "In our tests on compounds of Rh, Ir, Pd, Pt or Au with oxygen or a halogen, the gap in r²SCAN was typically 30 to 50% narrower than HSE06's, which may itself be too wide."], "caution": "Some of these results are doubtful; see the notes after them.", "structure": {"cell": {"a": 12.608, "b": 5.059, "c": 6.829, "beta": 116.42}, "sites": [["Cs", "4i", 0.1884, 0, 0.6966], ["Pd", "2a", 0, 0, 0], ["C", "4i", 0.5015, 0, 0.7963], ["O", "4i", 0.3904, 0, 0.151], ["O", "8j", 0.0611, 0.282, 0.2371]], "relaxed_in": "r²SCAN", "starting_structure": "a calculated one from the Alexandria database"}, "values": {"electron_mass_mₑ": 1.0, "electron_masses_by_direction_mₑ": {"along b": 0.34, "along c": "over 50", "normal to the bc plane": "over 50"}, "electron_density_of_states_mass_mₑ": 6.8, "effective_density_of_conduction_states_at_300_K_per_cm3": 4.4e+20, "conduction_bottom_at": "zone-boundary point k = (0.5, 0.5, 0)", "distance_to_the_next_conduction_band_eV": 3.96, "hole_mass_mₑ": 4.5, "hole_masses_by_direction_mₑ": {"along b": 1.5, "at 6° from c": "over 50", "at 6° from the normal to the bc plane": "over 50"}, "hole_density_of_states_mass_mₑ": 14, "effective_density_of_valence_states_at_300_K_per_cm3": 1.3e+21, "valence_top_at": "zone-boundary point k = (0.5, 0.5, −0.5)", "distance_to_the_next_valence_band_eV": 0.45}, "ground_state": {"method": "r²SCAN", "program": "dft", "energy_above_hull_meV_per_atom": 4, "magnetic_order": "none"}, "notes_on_the_results": {"notes": ["Electrons, whose edge lies at the zone-boundary point k = (0.5, 0.5, 0): 0.34 mₑ along b, 52 along c and 8600 normal to the bc plane, with a harmonic mean of 1.03. Their density-of-states mass, with all bands and valleys, is 6.79 mₑ. At the edge's own wavevector, the next band lies 4.11 eV higher. Among the states within 0.1 eV of the edge, that vertical distance falls to about 3.96 eV.", "The valence band comes within 0.02 eV of its top at the zone-boundary point k = (0.5, 0.5, 0) too.", "Holes, whose edge lies at the zone-boundary point k = (0.5, 0.5, −0.5): 1.49 mₑ along b, 600 at 6° from c and 2000 at 6° from the normal to the bc plane, with a harmonic mean of 4.47. Their band comes within 0.02 eV of that edge at the zone-boundary point k = (0.5, 0.5, 0), where the gap counts as direct. Their density-of-states mass, with all bands and valleys, is 13.7 mₑ. At the edge's own wavevector, the next band lies 0.56 eV lower. Among the states within 0.1 eV of the edge, that vertical distance falls to about 0.45 eV.", "The gap of these bands, 1.15 eV, is well under HSE06's with spin–orbit coupling, 2.75, so their edges may be other states than the real ones, or have other shapes."], "on_the_method": {"known_error": "We have no test on bands as narrow as its holes', whose masses depend strongly on the functional, and whose real carriers often hop as small polarons."}}, "run_times": {"this_property": ["r²SCAN single point with band energies, 2 runs (11 atoms, 48 k-points): 5 s (bands at 2 k-points) and 22 s (bands at 86 k-points) on 4 vCPUs (Intel Xeon).", "r²SCAN single point with band energies, 4 runs (11 atoms, 48 k-points): from 8 s (bands at 269 k-points) to 10 s (bands at 320 k-points) on 16 vCPUs (Intel Xeon), summing to 36 s.", "BoltzTraP2, band interpolation and Boltzmann transport (11 atoms, 3 bands, 612 irreducible k-points): 5 s on 4 vCPUs (AMD EPYC).", "Together these used 12 vCPU-minutes."]}}